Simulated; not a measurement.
{"property": "adsorption energy", "adsorbate": "Hacac", "adsorbate_name": "acetylacetone (enol)", "adsorbate_formula": "C5H8O2", "surface": "bare Ru(10-10)", "definition": "The energy of the slab with one adsorbate, less those of the relaxed clean slab and the free adsorbate, so that a negative one means binding. It has no zero-point, thermal or spin–orbit term.", "method": "Plane-wave PAW DFT, with a dipole correction and Gaussian smearing of 0.2 eV, extrapolated to none. r²SCAN+rVV10 relaxed the slabs at a cutoff of 570 eV with a Γ-centred 3×3 mesh. rev-vdW-DF2 and vdW-DF2 each relaxed the lowest structure and its references again, with no search of its own (so a looser form may be lower in it) and with the slab scaled to its own lattice, at 510 eV (570 for vdW-DF2). The free adsorbate is in a box, at Γ with 0.01 eV of smearing, relaxed from a conformer that the learned potential OrbMol chose. The DFT code's cutoffs are the middle of a smooth edge, and its single points have its search for lower electronic states. The slab's runs have no spin, though r²SCAN+rVV10 would lower the clean one's free energy at this smearing by 0.22 eV by making it magnetic, which is probably an artefact.", "slab": "The slab was cut from the bulk crystal, with 8 atomic layers. The lowest 4 are held at the bulk's places. Its cell has 64 Ru, and one adsorbate on one side, which is 1.09 per nm².", "search": "The learned potential PET-MAD with D3 and another learned potential proposed poses from 240 starts and 48 further moves. DFT took a few steps in 10 trials, and went on to relax 2. The search was for the whole molecule, and didn't look for its reactions, whose products may lie much lower. Starts were put in contact, so a barrier may lie between the gas and a structure here.", "known_errors": "Against 16 measured energies of NH₃ and small organic molecules on Cu, Ag, Au and Pt, r²SCAN+rVV10 failed our check. It missed them by 0.22 eV on average (31% of their mean), always binding too strongly, and changes between like cases by 0.22 eV (42%). The other methods' errors in the energies were 11% in rev-vdW-DF2, 34% in vdW-DF2 and 55% in RPBE (4 cases). Against the RPA on its own structures, on Cu, Ru, Mo and TiN, r²SCAN+rVV10 bound molecules more strongly by 0.42 eV on average (44%, in 38 cases), and atoms and radicals by 0.45 eV (12%, in 17). rev-vdW-DF2 did so by 21% and 13%. In 70 random cases, two searches that were at least as thorough as this one differed by over 0.05 eV in five (by up to 1.2 eV, or about 50%), and in a sixth only one of them found a minimum with the molecule whole. So a lower structure is missed in a few per cent or more. In 25 cases, 1.3 to 2 times the area moved the energy by 0.02 eV on average (1%), and 0.19 at most. On ten metallic faces two more held layers moved CO's and O's energies by 0.06 eV on average (2%), and by 0.13 at most.", "adsorption_energy_eV": {"r²SCAN+rVV10": -2.57, "rev-vdW-DF2": -2.17, "vdW-DF2": -0.82}, "agreement": "The 3 functionals agree on the sign. They span 1.75 eV, or 68% of r²SCAN+rVV10's value.", "log10_of_the_desorption_rate_per_s": {"about": "Only an estimate, which takes the binding energy for the barrier. Its prefactor of 1e16 per second is assumed, and could be off by two or three powers of ten. Each 0.1 eV of error in the energy is about another, and r²SCAN+rVV10 mostly binds too strongly, so the true rate is probably higher, and may lie outside the range. A reaction may come first.", "150 °C": {"r²SCAN+rVV10": -15, "range_over_the_functionals": [-15, 6]}, "300 °C": {"r²SCAN+rVV10": -7, "range_over_the_functionals": [-7, 9]}}, "in_r²SCAN+rVV10": {"geometry": {"about": "A bond here is a distance within 0.4 Å of the sum of two covalent radii, or 0.3 Å with H.", "binding": "2 of its O are each bonded to 1 Ru of the surface; 4 of its C are each bonded to 1 Ru of the surface; 1 of its H is bonded to 1 Ru of the surface.", "bonds_to_the_surface": {"adsorbate O (which had bonds to 1 C) to surface Ru": {"ang": [2.03], "bond_index_ICOBI": [0.41]}, "adsorbate C (which had bonds to 2 C and 1 O) to surface Ru": {"ang": [2.14, 2.25], "bond_index_ICOBI": [0.52, 0.36]}, "adsorbate C (which had bonds to 2 C and 1 H) to surface Ru": {"ang": [2.28], "bond_index_ICOBI": [0.36]}, "adsorbate O (which had bonds to 1 C and 1 H) to surface Ru": {"ang": [2.24], "bond_index_ICOBI": [0.23]}, "adsorbate H (which had bonds to 1 C) to surface Ru": {"ang": [1.93], "bond_index_ICOBI": [0.1]}, "adsorbate C (which had bonds to 1 C and 3 H) to surface Ru": {"ang": [2.39], "bond_index_ICOBI": [0.11]}}, "height_of_its_lowest_C_over_the_outermost_Ru_ang": 1.7, "its_most_changed_bonds_free_and_adsorbed_ang": {"C–O": [[1.312, 1.439], [1.254, 1.364]], "C–C": [[1.376, 1.498], [1.486, 1.499], [1.426, 1.433], [1.501, 1.504]], "C–H": [[1.092, 1.16], [1.08, 1.086], [1.093, 1.097], [1.088, 1.091]]}, "largest_move_in_the_slab_but_for_H_ang": {"Ru": 0.19}, "shortest_distance_to_its_periodic_images_ang": 4.39}, "parts_of_the_energy_eV": {"straining_the_slab": 0.41, "straining_the_adsorbate": 2.21, "between_its_periodic_images_without_the_slab": -0.03, "joining_the_two_in_those_shapes": -5.16}, "rVV10's_term_within_the_whole_eV": -0.78, "bader_charges_e": {"net_on_the_adsorbate's_atoms": -0.73, "at_its_closest_bonds_before_and_after": {"adsorbate O (which had bonds to 1 C)": [-1.2, -1.12], "adsorbate C (which had bonds to 2 C and 1 O)": [0.68, 0.33], "adsorbate C (which had bonds to 2 C and 1 H)": [-0.05, -0.14], "adsorbate O (which had bonds to 1 C and 1 H)": [-1.2, -1.13]}}, "dipole_of_the_free_adsorbate_debye": 3.12, "work_function_clean_and_covered_eV": [4.83, 3.96], "d_band_centre_of_the_clean_site_from_the_fermi_level_eV": {"Ru": -1.62}, "other_relaxed_structures": [{"binding": "4 of its C are each bonded to 1 Ru of the surface; 2 of its O are each bonded to 1 Ru of the surface; 1 of its H is bonded to 1 Ru of the surface.", "closest_bonds": ["adsorbate C (which had bonds to 2 C and 1 O) to surface Ru, 2.17 Å", "adsorbate C (which had bonds to 2 C and 1 O) to surface Ru, 2.17 Å"], "energy_from_the_same_zero_eV": -2.55}], "structure": {"about": "In Å, from the slab's nearest atom, with z along the outward normal.", "cell_ang": [[10.788, 0.0, 0.0], [-5.394, 8.504, 0.0], [0.0, 0.0, 29.0]], "adsorbate": ["C -0.63 4.88 2.93", "C -1.01 3.74 2.02", "O -2.35 3.55 1.88", "C -0.13 2.63 1.82", "C -0.60 1.21 1.66", "C 0.15 0.13 2.38", "O -2.01 1.03 1.84", "H -0.93 4.64 3.95", "H -1.14 5.79 2.62", "H 0.45 5.07 2.91", "H 0.85 2.70 2.28", "H 0.41 -0.78 1.72", "H 1.10 0.47 2.78", "H -0.47 -0.33 3.14", "H -2.41 1.96 1.87"], "nearest_atoms_of_the_slab": ["Ru 0.00 0.00 0.00", "Ru -2.67 4.23 -0.01", "Ru -2.67 -0.03 -0.02", "Ru 0.01 4.05 0.04", "Ru -1.36 2.08 -0.86", "Ru 1.38 -2.22 -0.77", "Ru 2.77 -0.07 -0.10", "Ru 1.44 2.06 -0.79", "Ru -4.05 2.06 -0.79", "Ru -1.31 -2.18 -0.76", "Ru 2.74 4.23 -0.08", "Ru -1.30 6.30 -0.76", "Ru -5.41 4.19 -0.09"]}}, "as_the_other_functionals_relaxed_it": {"rev-vdW-DF2": {"lattice_longer_by_percent": 0.5, "bond_from_its_O_to_Ru_ang": 2.04}, "vdW-DF2": {"lattice_longer_by_percent": 3.6, "binding": "2 of its O are each bonded to 1 Ru of the surface; 3 of its C are each bonded to 1 Ru of the surface.", "bond_from_its_O_to_Ru_ang": 2.12}}, "orbital_levels_from_the_vacuum_eV": {"about": "An empty level within 1.2 eV of the vacuum is left out.", "r²SCAN+rVV10": {"free_adsorbate": {"highest_filled": -6.14, "lowest_empty": -2.11}}}, "runs_below": "They are those on the slab with its adsorbate, and any that ran out of memory. The references' had like inputs, and are left out with their warnings. The first steps were stopped after six on purpose, which the DFT code can call a failure.", "run_times": ["relaxations with a learned potential, and not DFT (79 atoms): 34 s on one shared H100.", "search for poses with the learned potential PET-MAD-S 1.6.0 and D3 (79 atoms): 684 s on 16 vCPUs (Intel Xeon).", "r²SCAN+rVV10 first steps from several poses in the DFT code, 3 runs (79 atoms): 1,514 to 3,154 s each on 8 vCPUs (AMD EPYC, Intel Xeon).", "r²SCAN+rVV10 relaxation, 2 runs (79 atoms): 375 to 3,995 s each on 8 vCPUs (AMD EPYC, Intel Xeon).", "run in the DFT code that needed more memory: 1,155 s on 8 vCPUs (Intel Xeon).", "r²SCAN+rVV10 single point (79 atoms): 355 s on 16 vCPUs (AMD EPYC).", "r²SCAN+rVV10 single point (79 atoms): 858 s on 8 vCPUs (Intel Xeon).", "rev-vdW-DF2 relaxation (79 atoms): 504 s on 8 vCPUs (Intel Xeon).", "rev-vdW-DF2 single point (79 atoms): 171 s on 8 vCPUs (Intel Xeon).", "vdW-DF2 relaxation (79 atoms): 1,050 s on 8 vCPUs (Intel Xeon).", "vdW-DF2 single point (79 atoms): 225 s on 8 vCPUs (Intel Xeon)."]}